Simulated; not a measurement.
{"material": "amorphous SiO₂/largely crystalline HfO₂ with an oxide layer of 50% Dy and 50% Li", "family": "dipole layers between amorphous silica and largely crystalline hafnia", "design": {"dopant": "Li", "codopant": "Dy", "share": 50}, "added_cations_1e14_per_cm2": {"Dy": 3.63, "Li": 3.63}, "method": "Learned potentials made this structure. NEP89 quenched the two films, and PET-MAD relaxed them, and then, with every mass set to 25 u, melted the middle of the stack at 5000 K, held it at 3200 K for 4.5 ps, cooled it to 1400 K in 9 ps and then to 100 K, and relaxed it. r²SCAN in our DFT code at 500 eV (PAW, Γ point, dipole correction) then relaxed it for up to 12 steps, towards 0.12 eV/Å. Atoms tagged 0 stayed where the potentials put them, and those tagged 2 moved as one body. The undoped stacks' and crystalline oxides' values were calculated beforehand in our DFT code, with the same PAW files. A threshold shift is the vacuum step of a blank, which is the same stack with a layer of HfO₂, less this stack's. The learned potential is poor for open 4f shells, so it melted Y in place of Dy, and only the DFT relaxation tells the two apart. There Dy is trivalent, with its 4f electrons held in the core, so their levels are left out of the gap.", "check_against_measurements": "This method missed its check: for six elements, differences between mean shifts were 0.32 V off, where 0.25 was allowed and predicting no change gives 0.44. That supports a large change's direction, and not its size. The other quantities are unchecked. Measured with Dy alone, in other stacks: about −0.25 V from a 1 nm cap, of which an unknown share reached the interface (Van Elshocht et al., Journal of Vacuum Science and Technology B 27, 209, 2009). No measured shift was compared for Li.", "limits": "There is no silicon channel, gate metal or fixed charge, and the layer was put at the interface by hand. The potentials have no explicit long-range electrostatics. PET-MAD's energies favour large dipoles more than r²SCAN's do, so it probably exaggerates differences between layers. The slab's free faces can set its gap. The melt's height is fixed by an assumed volume for each oxide, which the added thickness mostly repeats.", "note": "This is one small glass. Its step scatters from glass to glass by 0.6 to 1.2 V, depending on the layer, so only the mean of many is a prediction. A state's shares are as our DFT code divides it among the atoms, and another division would give other shares.", "caution": "Some of these results are doubtful; see the notes after them.", "zero_of_the_shifts": "The blank only adds HfO₂ to HfO₂, which should shift nothing, yet its vacuum step lies 0.26 ± 0.05 V from that of the stack with no layer, for an unknown cause. So the zero of these shifts is unsure by about that much, and those from the blank were mostly more negative than the measured ones.", "threshold_shift_of_all_cells_V": {"mean": -0.614, "standard_error": 0.071, "cells": 128, "mean_from_the_stack_with_no_layer": -0.349}, "r2SCAN": {"vacuum_step_hafnia_less_silica_eV": -1.125, "slab_gap_eV": 3.688, "highest_filled_state_shares": {"O": 0.93, "Si": 0.05, "Hf": 0.0, "Dy": 0.0, "Li": 0.02}, "lowest_empty_state_shares": {"O": 0.41, "Si": 0.0, "Hf": 0.59, "Dy": 0.0, "Li": 0.0}, "threshold_shift_V": -0.497, "largest_force_left_eV_per_angstrom": 0.11, "dopants": {"Dy": {"effective_coordination_number": 5.27, "oxygen_bond_angstrom": 2.251, "share_of_its_oxygens_on_Si": 0.22, "share_of_its_oxygens_on_Hf": 0.78}, "Li": {"effective_coordination_number": 2.76, "oxygen_bond_angstrom": 1.926, "share_of_its_oxygens_on_Si": 0.82, "share_of_its_oxygens_on_Hf": 0.27}}, "Si_O_Si_bridges": 43, "oxygens_on_one_Si": 10, "O_O_bonds": 0}, "structure_from_the_learned_potentials": {"cell_angstrom": [10.5, 10.5, 28.0], "elements": "O Si O Si O O O Si Si Si Si O O O O O O O Si O O O O O O O O Si Si O O O Si Si Si Si O O O O O Si O Si Si O O Si O O O Si Si Si O O Si O O O O O O O O O O Si Si O O Si O O O O Hf O Hf O Hf O O O O O O O Hf O O O O Hf O Hf Hf Hf Hf Hf O O O O O O O O Hf Hf O O O O O O O O Hf Hf O O Hf O Hf O O Hf O Hf O Hf O O Hf O Hf O Hf Hf O Hf O O Dy O O Li Dy Li Li O O O Dy Dy O Li O O", "tags": "1110001101110111100011001101110100101100111100011110000000010000010000011221121111111212211212212211222212111121112221121222222221121121221211221111111111111111", "positions_angstrom": [[9.403, 7.572, 14.55], [1.781, 2.543, 11.788], [6.927, 2.519, 10.101], [8.991, 2.382, 6.27], [5.299, 9.043, 7.169], [9.316, 6.219, 5.184], [1.656, 10.35, 10.101], [6.187, 9.285, 14.102], [4.609, 7.704, 7.752], [0.519, 4.873, 10.373], [7.174, 3.06, 11.622], [1.326, 8.703, 12.112], [9.418, 9.768, 7.531], [1.231, 1.148, 12.47], [6.888, 5.597, 9.45], [0.893, 6.299, 11.106], [4.278, 5.025, 9.672], [3.86, 3.095, 8.057], [1.38, 1.75, 6.629], [6.755, 5.609, 5.176], [0.495, 3.509, 11.315], [4.848, 7.532, 9.353], [10.026, 8.776, 5.183], [5.055, 3.831, 5.917], [7.908, 4.546, 11.786], [8.796, 0.792, 9.879], [8.08, 2.36, 7.624], [5.456, 6.144, 9.956], [9.045, 8.576, 13.353], [9.365, 7.812, 11.955], [10.437, 7.407, 7.382], [7.656, 1.986, 12.716], [5.292, 5.45, 5.85], [2.692, 6.386, 6.201], [2.599, 0.851, 9.393], [8.342, 5.941, 8.81], [5.767, 3.762, 12.3], [9.62, 5.274, 9.599], [0.071, 2.704, 6.542], [8.96, 0.892, 5.565], [1.783, 4.456, 9.457], [1.097, 10.099, 12.986], [1.586, 5.833, 14.608], [0.302, 7.81, 11.193], [9.948, 10.167, 6.033], [8.339, 5.241, 7.369], [8.464, 3.611, 5.351], [7.66, 1.464, 8.988], [5.597, 0.289, 14.219], [2.112, 9.878, 14.246], [6.884, 5.885, 13.894], [4.161, 2.634, 6.535], [5.199, 0.071, 7.684], [8.218, 5.172, 5.75], [0.951, 0.298, 6.031], [2.693, 2.35, 5.863], [10.4, 7.28, 5.751], [2.547, 5.174, 7.294], [3.906, 0.121, 8.662], [10.429, 8.49, 9.75], [8.208, 7.57, 8.65], [5.4, 6.366, 7.217], [3.919, 6.022, 5.167], [6.625, 0.3, 8.392], [1.715, 1.569, 8.192], [2.843, 2.113, 10.548], [4.995, 1.237, 6.558], [9.597, 8.398, 8.381], [3.162, 4.442, 8.622], [3.12, 7.67, 7.095], [1.366, 6.71, 5.349], [6.572, 5.27, 12.468], [5.254, 3.211, 18.961], [1.706, 9.677, 22.829], [1.707, 6.179, 22.833], [1.906, 2.524, 15.208], [3.511, 4.411, 18.769], [1.704, 2.676, 22.83], [3.033, 4.165, 14.757], [4.347, 7.764, 16.544], [3.572, 0.569, 18.643], [1.45, 7.85, 16.392], [5.249, 9.726, 19.132], [5.228, 5.925, 19.183], [2.831, 9.158, 18.676], [4.111, 4.429, 20.82], [5.672, 6.278, 11.557], [9.361, 4.435, 20.819], [2.857, 7.928, 22.405], [4.756, 0.538, 17.022], [6.37, 5.06, 16.54], [9.364, 7.927, 20.82], [10.424, 4.707, 16.794], [2.853, 0.927, 22.402], [6.632, 0.93, 21.016], [1.336, 2.556, 17.158], [0.271, 9.677, 21.3], [5.522, 6.179, 21.304], [4.458, 7.772, 18.567], [6.627, 4.587, 18.399], [9.358, 0.934, 20.817], [1.386, 4.429, 21.015], [9.397, 9.681, 22.768], [9.395, 2.681, 22.77], [7.935, 9.864, 18.626], [9.399, 6.179, 22.775], [2.25, 0.718, 17.078], [9.989, 9.953, 13.385], [0.067, 6.481, 15.764], [9.688, 4.608, 18.662], [6.636, 4.43, 21.014], [7.4, 1.027, 16.541], [0.143, 2.862, 19.078], [2.854, 4.253, 16.884], [4.107, 0.928, 20.82], [6.958, 6.178, 22.833], [4.148, 9.68, 22.777], [0.085, 9.376, 19.165], [6.452, 9.905, 17.264], [8.103, 0.929, 22.401], [0.28, 6.226, 19.276], [4.148, 6.176, 22.773], [8.107, 7.928, 22.404], [1.391, 7.928, 21.014], [2.854, 4.426, 22.404], [6.955, 2.681, 22.831], [6.638, 7.927, 21.016], [5.518, 2.68, 21.303], [6.957, 9.677, 22.83], [8.478, 7.927, 18.83], [8.128, 3.303, 18.342], [5.519, 9.678, 21.304], [8.077, 5.892, 18.993], [6.775, 8.757, 15.551], [0.268, 2.679, 21.3], [4.622, 2.833, 14.928], [8.105, 4.429, 22.403], [1.382, 0.928, 21.013], [1.231, 7.884, 18.448], [0.27, 6.18, 21.304], [2.714, 2.518, 18.833], [5.892, 6.69, 15.511], [4.113, 7.934, 20.822], [4.145, 2.678, 22.772], [3.494, 0.948, 15.209], [4.263, 5.801, 14.73], [2.827, 6.458, 18.704], [0.723, 10.332, 16.304], [6.654, 2.127, 14.795], [8.561, 0.576, 11.794], [0.003, 0.28, 9.502], [5.017, 8.215, 13.865], [6.588, 7.822, 17.901], [9.695, 7.519, 17.364], [2.98, 7.632, 14.735], [8.983, 1.259, 18.396], [7.54, 9.204, 13.164], [4.12, 3.565, 11.383], [2.716, 3.455, 12.748], [10.288, 1.391, 16.786]]}, "structure_after_r2SCAN": {"cell_angstrom": [10.5, 10.5, 28.0], "elements": "O Si O Si O O O Si Si Si Si O O O O O O O Si O O O O O O O O Si Si O O O Si Si Si Si O O O O O Si O Si Si O O Si O O O Si Si Si O O Si O O O O O O O O O O Si Si O O Si O O O O Hf O Hf O Hf O O O O O O O Hf O O O O Hf O Hf Hf Hf Hf Hf O O O O O O O O Hf Hf O O O O O O O O Hf Hf O O Hf O Hf O O Hf O Hf O Hf O O Hf O Hf O Hf Hf O Hf O O Dy O O Li Dy Li Li O O O Dy Dy O Li O O", "tags": "1110001101110111100011001101110100101100111100011110000000010000010000011221121111111212211212212211222212111121112221121222222221121121221211221111111111111111", "positions_angstrom": [[9.126, 7.563, 14.268], [1.626, 2.435, 11.66], [6.886, 2.523, 10.058], [8.991, 2.382, 6.27], [5.299, 9.043, 7.169], [9.316, 6.219, 5.184], [1.64, 10.243, 10.027], [5.801, 9.155, 13.802], [4.609, 7.704, 7.752], [0.471, 4.785, 10.324], [7.079, 3.033, 11.596], [1.121, 8.562, 12.098], [9.418, 9.768, 7.531], [1.042, 1.047, 12.321], [6.884, 5.599, 9.44], [0.812, 6.187, 11.107], [4.273, 5.027, 9.658], [3.86, 3.095, 8.057], [1.38, 1.75, 6.629], [6.755, 5.609, 5.176], [0.344, 3.368, 11.151], [4.842, 7.534, 9.347], [10.026, 8.776, 5.183], [5.055, 3.831, 5.917], [7.825, 4.507, 11.822], [8.801, 0.815, 9.859], [8.08, 2.36, 7.624], [5.451, 6.141, 9.941], [8.697, 8.486, 13.043], [9.132, 7.655, 11.71], [10.437, 7.407, 7.382], [7.495, 1.924, 12.671], [5.292, 5.45, 5.85], [2.692, 6.386, 6.201], [2.574, 0.784, 9.366], [8.342, 5.941, 8.81], [5.657, 3.732, 12.245], [9.598, 5.23, 9.558], [0.071, 2.704, 6.542], [8.96, 0.892, 5.565], [1.789, 4.42, 9.463], [0.781, 10.017, 12.832], [1.21, 5.676, 14.325], [0.153, 7.667, 11.134], [9.948, 10.167, 6.033], [8.339, 5.241, 7.369], [8.464, 3.611, 5.351], [7.65, 1.471, 8.979], [5.265, 0.187, 13.946], [1.626, 9.796, 14.191], [6.696, 5.848, 13.899], [4.161, 2.634, 6.535], [5.199, 0.071, 7.684], [8.218, 5.172, 5.75], [0.951, 0.298, 6.031], [2.693, 2.35, 5.863], [10.4, 7.28, 5.751], [2.547, 5.174, 7.294], [3.906, 0.121, 8.662], [10.451, 8.438, 9.72], [8.208, 7.57, 8.65], [5.4, 6.366, 7.217], [3.919, 6.022, 5.167], [6.625, 0.3, 8.392], [1.715, 1.569, 8.192], [2.779, 2.017, 10.513], [4.995, 1.237, 6.558], [9.597, 8.398, 8.381], [3.162, 4.442, 8.622], [3.12, 7.67, 7.095], [1.366, 6.71, 5.349], [6.468, 5.229, 12.463], [4.726, 2.937, 18.701], [1.145, 9.432, 22.511], [1.146, 5.935, 22.515], [1.536, 2.39, 14.921], [2.984, 4.194, 18.494], [1.143, 2.432, 22.511], [2.704, 4.071, 14.58], [3.866, 7.724, 16.263], [3.061, 0.366, 18.338], [0.998, 7.619, 16.119], [4.729, 9.471, 18.826], [4.699, 5.697, 18.871], [2.292, 8.959, 18.389], [3.55, 4.185, 20.501], [5.64, 6.27, 11.536], [8.799, 4.19, 20.5], [2.295, 7.683, 22.086], [4.311, 0.398, 16.775], [5.833, 4.85, 16.321], [8.803, 7.682, 20.502], [9.949, 4.477, 16.452], [2.292, 0.683, 22.084], [6.07, 0.685, 20.698], [0.84, 2.344, 16.817], [-0.291, 9.433, 20.982], [4.96, 5.934, 20.986], [3.916, 7.562, 18.278], [6.112, 4.312, 18.144], [8.796, 0.689, 20.499], [0.825, 4.185, 20.697], [8.836, 9.437, 22.45], [8.834, 2.437, 22.451], [7.407, 9.587, 18.346], [8.838, 5.934, 22.457], [1.808, 0.538, 16.756], [9.628, 9.895, 12.99], [-0.354, 6.283, 15.432], [9.169, 4.364, 18.302], [6.074, 4.186, 20.695], [6.958, 0.794, 16.327], [-0.386, 2.628, 18.746], [2.372, 4.113, 16.62], [3.546, 0.684, 20.501], [6.397, 5.934, 22.514], [3.587, 9.435, 22.459], [-0.482, 9.125, 18.845], [5.947, 9.691, 16.982], [7.541, 0.685, 22.083], [-0.27, 5.993, 18.957], [3.587, 5.932, 22.454], [7.546, 7.684, 22.085], [0.83, 7.684, 20.695], [2.292, 4.182, 22.085], [6.393, 2.436, 22.512], [6.077, 7.683, 20.697], [4.956, 2.436, 20.985], [6.396, 9.433, 22.512], [7.991, 7.66, 18.501], [7.626, 3.05, 17.963], [4.958, 9.433, 20.986], [7.556, 5.639, 18.681], [6.377, 8.626, 15.254], [-0.293, 2.435, 20.982], [4.269, 2.71, 14.746], [7.544, 4.185, 22.085], [0.821, 0.684, 20.694], [0.713, 7.657, 18.146], [-0.291, 5.935, 20.985], [2.184, 2.318, 18.525], [5.49, 6.595, 15.403], [3.552, 7.69, 20.504], [3.583, 2.434, 22.454], [3.133, 0.831, 14.954], [3.899, 5.72, 14.52], [2.302, 6.257, 18.408], [0.378, 10.12, 15.884], [6.301, 1.995, 14.633], [8.534, 0.623, 11.764], [-0.01, 0.268, 9.469], [4.581, 8.146, 13.572], [6.08, 7.545, 17.502], [9.188, 7.247, 17.026], [2.56, 7.51, 14.438], [8.509, 0.981, 18.05], [7.174, 9.038, 12.872], [4.001, 3.487, 11.363], [2.521, 3.394, 12.589], [9.841, 1.141, 16.427]]}, "notes_on_the_results": {"known_limit": "Where our DFT code holds a lanthanide's 4f shell in the core, it uses pslibrary's PAW files with an added f projector. That projector was set by agreement with VASP, so a repeat in VASP isn't wholly independent. "}, "run_times": ["melt and quench of 2 cells with the learned potential PET-MAD, 64 runs (160 atoms): 2,082 to 7,195 s each on 4 vCPUs (AMD EPYC, Intel Xeon).", "r²SCAN relaxation in our DFT code, 128 runs (160 atoms): 103 to 866 s each on 16 vCPUs (AMD EPYC, Intel Xeon).", "HSE06 single point in our DFT code, 4 runs (160 atoms): 633 to 886 s each on 16 vCPUs (AMD EPYC, Intel Xeon)."]}